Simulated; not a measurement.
{"formula": "CaB2O4", "space_group": "Pbcn", "property": "band gap under pressure", "method": {"name": "r²SCAN, from cells of slightly less and more volume with the shape and atoms relaxed, at 0 K", "program": "dft", "known_error": "In our tests of r²SCAN on nine mostly stiff crystals without moments, the gap's dE/d ln V was on average 1.0 eV from the measured one and its dE/dP 7 meV per GPa, though a soft crystal's error per GPa can be many times that."}, "notes": ["The remaining notes are on the crystal's structure and ground state.", "A real form can lie above another if it is made at high pressure or temperature. DFT can also misrank two forms, as r²SCAN puts rutile above anatase, and hcp Co above bcc.", "The gap in r²SCAN is typically 20 to 30% too narrow, by our tests."], "caution": "The crystal's structure or ground state is in some doubt; see the notes after the results.", "values": {"gap_slope_with_pressure_meV_per_GPa": 80.4, "gap_slope_with_log_volume_eV": -5.79, "least_direct_gap_slope_with_log_volume_eV": -5.79, "hydrostatic_bulk_modulus_GPa": 72.0}, "structure": {"cell": {"a": 11.601, "b": 4.284, "c": 6.19}, "sites": [["Ca", "4c", 0, 0.2258, 0.25], ["B", "8d", 0.1924, 0.3287, 0.6263], ["O", "8d", 0.0864, 0.2278, 0.5906], ["O", "8d", 0.2079, 0.3482, 0.1493]], "relaxed_in": "r²SCAN", "starting_structure": "a measured one from the Crystallography Open Database"}, "ground_state": {"method": "r²SCAN", "program": "dft", "energy_above_hull_meV_per_atom": 22, "band_gap_eV": 5.97, "magnetic_order": "none"}, "notes_on_the_results": {"notes": ["With 2% less and more volume (steps of 0.02 in ln V), and the shape and atoms relaxed, the pressure changes by +1.49 and −1.38 GPa, which is a bulk modulus of 72.0 GPa. Each 1% of volume changes a by 0.05%, b by 0.18% and c by 0.77%.", "The r²SCAN gap changes by +117 meV when squeezed and by −114 meV when stretched, so dE/d ln V is −5.79 eV and dE/dP is 80.4 meV per GPa.", "The least direct gap changes by +117 meV when squeezed and by −114 meV when stretched, so its dE/d ln V is −5.79 eV and its dE/dP is 80.5 meV per GPa.", "The remaining notes are on the crystal's structure and ground state.", "The crystal lies 22 meV per atom above another structure of this formula, a measured one (COD 9009534) in space group Pccn."]}, "run_times": {"this_property": ["r²SCAN relaxation in a fixed cell, 6 runs (28 atoms, 120 k-points): from 14 s (2 steps) to 28 s (5 steps) on 16 vCPUs (AMD EPYC), summing to 2.1 min.", "r²SCAN single point with band energies, 3 runs (28 atoms, bands at 40 k-points): from 7 s (36 k-points) to 8 s (30 k-points) on 16 vCPUs (AMD EPYC), summing to 23 s.", "Together these used 39 vCPU-minutes."]}}